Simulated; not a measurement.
{"formula": "C30H36Cl4Mn2N6", "space_group": "P-1", "property": "band gap", "method": {"name": "HSE06, without phonons or spin–orbit coupling", "program": "dft", "known_error": "We have no test on such magnets, and in our tests on 44 magnetic insulators of 3d metals HSE06 missed the measured gap by 0.7 eV on average."}, "notes": ["The least direct gap is taken within one spin.", "HSE06's band edges were sought on its k-mesh, at points where the ground state's bands lie at or near their edges, and where its own levels pointed to a narrower gap. So a place that symmetry doesn't fix is usually taken from those bands, and is only rough.", "Excitations within a partly filled d shell can absorb light far below this gap.", "Coordinates of k are in the reciprocal axes of the conventional cell.", "The remaining notes are on the crystal's structure and ground state.", "r²SCAN+rVV10 can choose the wrong magnetic order, or give one to a crystal that really has none."], "caution": "The crystal's structure or ground state is in some doubt; see the notes after the results.", "values": {"band_gap_eV": 3.59, "gap_type": "between opposite spins", "valence_top_at": "zone-boundary point k = (0.5, 0.5, 0)", "conduction_bottom_at": "zone-boundary point k = (0.5, 0.5, 0.5)", "least_direct_gap_eV": 3.68, "least_direct_gap_at": "near k = (0.2, 0.2, 0)"}, "structure": {"cell": {"a": 7.7, "b": 8.351, "c": 13.665, "alpha": 82.21, "beta": 84.59, "gamma": 64.6}, "sites": [["N", "2i", 0.0271, 0.0663, 0.174], ["N", "2i", 0.0624, 0.4836, 0.2945], ["N", "2i", 0.2838, 0.1933, 0.1983], ["H", "2i", 0.035, 0.2245, 0.5389], ["H", "2i", 0.1544, 0.2228, 0.8593], ["H", "2i", 0.1709, 0.4075, 0.6098], ["H", "2i", 0.2083, 0.9667, 0.7629], ["H", "2i", 0.1349, 0.6726, 0.0251], ["H", "2i", 0.2225, 0.1518, 0.4051], ["H", "2i", 0.2539, 0.2189, 0.0455], ["H", "2i", 0.2826, 0.7579, 0.3981], ["H", "2i", 0.2992, 0.412, 0.1106], ["H", "2i", 0.3442, 0.0704, 0.5807], ["H", "2i", 0.3493, 0.9448, 0.2776], ["H", "2i", 0.3626, 0.8137, 0.0165], ["H", "2i", 0.4044, 0.2278, 0.3748], ["H", "2i", 0.4592, 0.5596, 0.2644], ["H", "2i", 0.4557, 0.025, 0.089], ["H", "2i", 0.452, 1.0028, 0.749], ["H", "2i", 0.4946, 0.2994, 0.1886], ["H", "2i", 0.4808, 0.8479, 0.4587], ["Mn", "2i", 0.0487, 0.6858, 0.7606], ["C", "2i", 0.0571, 0.1584, 0.8683], ["C", "2i", 0.033, 0.4079, 0.6357], ["C", "2i", 0.0416, 0.6929, 0.4029], ["C", "2i", 0.0888, 0.0173, 0.816], ["C", "2i", 0.1055, 0.7814, 0.0687], ["C", "2i", 0.1853, 0.0072, 0.1146], ["C", "2i", 0.2203, 0.6831, 0.3667], ["C", "2i", 0.2354, 0.4731, 0.2602], ["C", "2i", 0.2309, 0.8623, 0.0619], ["C", "2i", 0.3045, 0.1123, 0.1066], ["C", "2i", 0.3182, 0.5735, 0.2936], ["C", "2i", 0.3387, 0.3434, 0.1848], ["C", "2i", 0.3721, 0.112, 0.3776], ["C", "2i", 0.3951, 0.0524, 0.2753], ["C", "2i", 0.4916, 0.0324, 0.5504], ["Cl", "2i", 0.2183, 0.7522, 0.6215], ["Cl", "2i", 0.2534, 0.4769, 0.8828]], "relaxed_in": "r²SCAN+rVV10", "starting_structure": "a measured one from the Crystallography Open Database"}, "ground_state": {"method": "r²SCAN+rVV10", "program": "dft", "energy_above_hull_meV_per_atom": 160, "band_gap_eV": 2.07, "magnetic_order": "ferromagnetic", "kind_of_order_is_decided_in_this_method": false}, "notes_on_the_results": {"notes": ["The valence top is in the majority spin, and the conduction bottom in the other.", "At their nearest, the two edges' k-points lie 0.23 Å⁻¹ apart.", "The remaining notes are on the crystal's structure and ground state.", "Its volume ends 7% smaller than in the measured structure from which it began. The calculation leaves out thermal and zero-point expansion.", "The magnetic order is undecided, since the lowest states are too close to rank with confidence."]}, "run_times": {"this_property": ["HSE06 single point with band energies (78 atoms, 12 k-points, bands at 7 k-points, spin-polarised): 2.0 min on 32 vCPUs (Intel Xeon)."]}}